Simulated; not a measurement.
{"formula": "Ba2SiSe4", "space_group": "P2_1/m", "property": "point defect", "of": {"defect": "Tm on Ba's site", "site": ["Ba", "2e", 0.2088, 0.25, 0.0415]}, "method": {"name": "HSE06 supercell at one k-point, with the atoms held where r²SCAN+rVV10 left them after a search in PBEsol, and corrected for its size, with the 4f electrons of Tm held in the core, as many as Tm³⁺ has", "program": "VASP 6.6.1, with our DFT code for the band gap and the permittivities, and pydefect 0.10.1 for the correction", "known_error": "This sort of defect wasn't checked systematically, but donors' levels deeper than 0.1 eV were 0.3 eV from measured ones on average, and anion vacancies' 0.5 eV; any level at which the 4f shell of Tm gains or loses an electron is missing, and so is any charge that needs one."}, "notes": ["Charges from +1 to −3 were calculated, in a supercell of 56 atoms whose images lie 11.8 Å apart. There, at one mean-value k-point, away from Γ, VASP relaxed 22 defect structures with PBEsol, and then, with r²SCAN+rVV10, the best at each charge that the defect held. A relaxation stops, often at its first step in the second functional, once it is predicted to gain under 4 meV more in the first or 8 meV in the second, and that gain is counted. One that runs out of steps may have up to 50 meV left. The size correction (after Kumagai and Oba) uses a static permittivity of 10.3 to 18.2 by axis. Of two sites it is on the one that is lowest at a charge of +1, by 0.36 eV in PBEsol. Its other charges were started only there, and on another site its levels may differ.", "VASP then ran HSE06 on six of the defect's structures and on the perfect cell, with the atoms held. Those are the states that were stable in r²SCAN or might become so, and the hybrid hasn't tested any other charge. The valence-band top is the perfect cell's highest level, moved by r²SCAN's step from its k-point to the true top, and the gap of 3.2 eV is HSE06's by our DFT code.", "This Tm has its usual valence at a charge of +1, so at −1 and −3 the last electrons may be trapped on the host's atoms beside it. Only the nearest neighbours are listed, so longer bonds may be left out.", "The remaining notes are on the crystal's structure and ground state.", "The gap in r²SCAN+rVV10 is typically 20 to 30% too narrow, by our tests."], "caution": "Some of these results are doubtful; see the notes after them.", "values": {"host_band_gap_eV": 3.25, "stable_charges": null, "transition_levels": [{"charges": "+1/-1", "above_valence_band_eV": null, "below_conduction_band_eV": null}, {"charges": "-1/-3", "above_valence_band_eV": null, "below_conduction_band_eV": null}]}, "structure": {"cell": {"a": 6.878, "b": 7.03, "c": 9.194, "beta": 109.24}, "sites": [["Ba", "2e", 0.2088, 0.25, 0.0415], ["Ba", "2e", 0.2956, 0.25, 0.5813], ["Si", "2e", 0.8007, 0.25, 0.2148], ["Se", "2e", 0.589, 0.25, 0.3595], ["Se", "2e", 0.6444, 0.25, 0.9534], ["Se", "4f", 0.0112, 0.5052, 0.277]], "relaxed_in": "r²SCAN+rVV10", "starting_structure": "a calculated one from the Materials Project"}, "ground_state": {"method": "r²SCAN+rVV10", "program": "our DFT code", "energy_above_hull_meV_per_atom": 0, "magnetic_order": "none"}, "notes_on_the_results": {"notes": ["As the Fermi level rises through the gap, the defect's charge seems to go from +1 to −1, then −3. (+1/−1) isn't settled: at a charge of 0, the study in r²SCAN, with self-interaction taken out, traps its electron, and the hybrid binds it less than that study does, and by under 0.6 eV if at all, on a structure from that study. Whatever that state's energy, the charges +1 and −1 cross 2.63 eV above the valence-band top and 0.62 eV below the conduction-band bottom, so the donor level is at least that deep. The charge of −1 may not be stable at all, since the state at a charge of 0 may lie lower. (−1/−3) isn't settled, and came out 2.84 eV above the valence-band top and 0.41 eV below the conduction-band bottom. It takes more than one electron at once (negative U), and there the charge −2 lies 0.31 eV higher.", "Counting from the valence-band top, the study from r²SCAN+rVV10's energies, in the same gap, has (+1/0) at 2.41 eV; (0/−1) unsettled at 2.75 eV; (−1/−3) at 2.80 eV. That study's energy at a charge of 0 isn't plain r²SCAN's, whose self-interaction tends to spread a carrier. The trapped electron's energy is taken from its orbital, as calculated in the same structure without that carrier. Not all of that study's levels are settled.", "At a charge of +1, it has 8 Se at 2.89 to 3.79 Å and 2 Si at 3.51 to 3.69 Å, where Ba had 9 Se at 3.22 to 3.70 Å and 2 Si at 3.66 to 3.85 Å (of which 1 Se is now 4.31 Å away), and lies 0.3 Å off the site. At a charge of −1, it has 8 Se at 2.91 to 3.44 Å and 2 Si at 3.40 to 3.94 Å, where Ba had 9 Se at 3.22 to 3.70 Å and 2 Si at 3.66 to 3.85 Å (of which 1 Se is now 4.30 Å away), and lies 0.4 Å off the site, and 3 Se atoms have moved 0.6 to 0.8 Å off their sites. At a charge of −3, it has 6 Se at 2.80 to 2.98 Å and 1 Si at 3.26 Å, where Ba had 9 Se at 3.22 to 3.70 Å and 2 Si at 3.66 to 3.85 Å (of which 1 Si is now 4.35 Å away and 3 Se are now 4.17 to 4.24 Å away), and lies 0.8 Å off the site, and 3 Se atoms have moved 0.9 Å off their sites.", "With self-interaction taken out, the study in r²SCAN traps an electron 0.84 eV from the conduction-band bottom, at a charge of 0. Methods can differ by half an eV or more on such a carrier, even on one structure.", "At a charge of −3 at least one starting structure didn't settle, or rearranged the whole cell, and is left out. The 4f electrons of Tm are held in the core, so any band edge, level or trapping that they would bring is left out.", "These further numbers aren't settled. A state at a charge of 0 isn't counted, since a carrier is bound less than in r²SCAN with its self-interaction taken out. If it is counted, then by HSE06's own states, at +1, 0, −1, −2 and −3, the metastable (+1/0) lies 0.42 eV below the conduction-band bottom.", "HSE06 often makes so wide a gap too narrow, by a few tenths of an eV or, in the widest, by over 2 eV, so levels may lie further from one edge or both than is given, and one just inside the true gap may be missed.", "The remaining notes are on the crystal's structure and ground state.", "Learned potentials relaxed some other structures of this formula and put them higher, and DFT didn't calculate them, so one may still be lower."]}, "run_times": {"this_property": ["Our DFT code, r²SCAN single point, 2 runs (14 atoms): 5 s (24 k-points) and 21 s (96 k-points) on 4 vCPUs.", "Our DFT code, r²SCAN single point with band energies, 4 runs (14 atoms): from 14 s (24 k-points, bands at 11 k-points) to 31 s (24 k-points, bands at 75 k-points) on 4 vCPUs, summing to 90 s.", "Our DFT code, HSE06 single point with band energies (14 atoms, 24 k-points, bands at 1 k-point): 2.8 min on 16 vCPUs (AMD EPYC).", "Our DFT code, r²SCAN DFPT Γ-point phonons, permittivity and Born charges with their ground state (14 atoms, 36 k-points, 96-point k-mesh for the density and further k-points of its own for the field's response): 2.9 min on 16 vCPUs (AMD EPYC).", "pydefect, finite-size charge corrections, 38 runs: 2 to 3 s each on 4 vCPUs (AMD EPYC), summing to 90 s.", "Its runs, timed or not, include those on the perfect crystal, and the semilocal search for the defect's structures."]}}